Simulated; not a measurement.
{"material": "amorphous SiO₂/largely crystalline HfO₂ with an oxide layer of 75% Nb and 25% Ta", "family": "dipole layers between amorphous silica and largely crystalline hafnia", "design": {"dopant": "Ta", "codopant": "Nb", "share": 75}, "added_cations_1e14_per_cm2": {"Nb": 5.44, "Ta": 1.81}, "method": "Learned potentials made this structure. NEP89 quenched the two films, and PET-MAD relaxed them, and then, with every mass set to 25 u, melted the middle of the stack at 5000 K, held it at 3200 K for 4.5 ps, cooled it to 1400 K in 9 ps and then to 100 K, and relaxed it. r²SCAN at 500 eV (PAW, Γ point, dipole correction) then relaxed it for up to 12 steps, towards 0.12 eV/Å. Atoms tagged 0 stayed where the potentials put them, and those tagged 2 moved as one body. The undoped stacks' and crystalline oxides' values were calculated beforehand in the DFT code, with the same PAW files. A threshold shift is the vacuum step of a blank, which is the same stack with a layer of HfO₂, less this stack's.", "check_against_measurements": "This method missed its check: for six elements, differences between mean shifts were 0.32 V off, where 0.25 was allowed and predicting no change gives 0.44. That supports a large change's direction, and not its size. The other quantities are unchecked. No measured shift was compared for Nb.", "limits": "There is no silicon channel, gate metal or fixed charge, and the layer was put at the interface by hand. The potentials have no explicit long-range electrostatics. PET-MAD's energies favour large dipoles more than r²SCAN's do, so it probably exaggerates differences between layers. The slab's free faces can set its gap. The melt's height is fixed by an assumed volume for each oxide, which the added thickness mostly repeats.", "note": "This is one small glass. Its step scatters from glass to glass by 0.6 to 1.2 V, depending on the layer, so only the mean of many is a prediction. A state's shares are as the DFT code divides it among the atoms, and another division would give other shares.", "zero_of_the_shifts": "The blank only adds HfO₂ to HfO₂, which should shift nothing, yet its vacuum step lies 0.26 ± 0.05 V from that of the stack with no layer, for an unknown cause. So the zero of these shifts is unsure by about that much, and those from the blank were mostly more negative than the measured ones.", "threshold_shift_of_all_cells_V": {"mean": -0.292, "standard_error": 0.065, "cells": 128, "mean_from_the_stack_with_no_layer": -0.027}, "r2SCAN": {"vacuum_step_hafnia_less_silica_eV": -0.648, "slab_gap_eV": 3.018, "highest_filled_state_shares": {"O": 0.95, "Si": 0.0, "Hf": 0.05, "Nb": 0.0, "Ta": 0.0}, "lowest_empty_state_shares": {"O": 0.33, "Si": 0.0, "Hf": 0.03, "Nb": 0.6, "Ta": 0.04}, "threshold_shift_V": -0.978, "largest_force_left_eV_per_angstrom": 0.09, "dopants": {"Nb": {"effective_coordination_number": 4.73, "oxygen_bond_angstrom": 1.921, "share_of_its_oxygens_on_Si": 0.17, "share_of_its_oxygens_on_Hf": 0.42}, "Ta": {"effective_coordination_number": 5.18, "oxygen_bond_angstrom": 1.951, "share_of_its_oxygens_on_Si": 0.2, "share_of_its_oxygens_on_Hf": 0.2}}, "Si_O_Si_bridges": 45, "oxygens_on_one_Si": 6, "O_O_bonds": 0}, "structure_from_the_learned_potentials": {"cell_angstrom": [10.5, 10.5, 30.0], "elements": "O O O Si O Si Si Si O O O O O O Si O Si Si O O O O O O Si O Si O O Si Si Si O Si O O O Si Si O O O O O O O O Si O O O Si O Si O O O O O O Si O Si O Si O Si O Si O Si O O O O O O O Hf O O O O O O Hf Hf Hf O Hf O Hf O O Hf O O O O O O O O O O Hf O O Hf O O O O Hf O Hf Hf O O O O Hf O Hf O O Hf O O O Hf Hf O O Hf Hf Hf Hf O Hf Hf O O Hf O Nb O O O O O O Nb O O O Nb Nb Ta O O O Nb O O O O Nb Ta O O O", "tags": "1010001111111110011110001100010101011111001110111010111000000010011100001121121121221222111112221212112112221122111122222121122111112122222122211111111111111111111111111111", "positions_angstrom": [[5.263, 8.267, 12.085], [4.009, 0.845, 5.892], [1.488, 3.072, 12.074], [4.506, 9.771, 6.007], [3.148, 3.468, 6.359], [2.521, 4.906, 6.956], [4.687, 5.918, 9.225], [9.285, 2.942, 9.391], [5.21, 0.346, 12.361], [9.587, 5.929, 10.96], [8.968, 2.176, 13.377], [10.086, 9.838, 12.309], [3.001, 3.17, 9.984], [8.734, 7.538, 12.68], [5.193, 1.953, 12.232], [4.399, 2.02, 8.252], [7.486, 9.611, 6.198], [4.528, 3.062, 9.476], [0.815, 9.997, 18.759], [3.841, 2.351, 13.081], [7.476, 9.755, 12.028], [7.993, 0.663, 6.057], [10.472, 0.589, 6.441], [8.596, 8.468, 5.784], [5.927, 9.64, 11.576], [6.85, 6.242, 11.434], [9.773, 7.464, 6.34], [3.448, 8.718, 5.296], [9.188, 4.302, 8.469], [2.2, 2.206, 13.226], [3.411, 1.947, 6.954], [8.357, 6.08, 12.011], [0.634, 7.739, 5.45], [1.551, 3.521, 10.525], [2.069, 1.305, 7.613], [1.682, 0.658, 13.228], [1.297, 6.451, 12.504], [8.838, 8.941, 11.82], [0.664, 6.345, 10.991], [8.409, 2.951, 10.783], [2.666, 6.396, 6.248], [0.243, 10.16, 8.837], [9.02, 8.707, 10.218], [5.431, 4.442, 9.231], [1.401, 5.108, 10.303], [9.349, 5.873, 6.267], [5.811, 9.791, 9.966], [0.532, 10.077, 13.594], [0.897, 7.743, 10.182], [8.902, 1.745, 8.335], [5.255, 2.288, 10.67], [9.834, 4.478, 6.981], [4.32, 6.173, 10.81], [8.063, 3.125, 12.391], [0.345, 2.745, 9.788], [1.863, 9.152, 7.136], [10.144, 7.732, 7.917], [6.03, 9.548, 5.425], [9.42, 3.087, 6.175], [0.948, 4.583, 7.129], [9.185, 1.55, 6.735], [3.348, 5.159, 8.313], [5.366, 6.65, 12.012], [7.209, 9.273, 7.761], [2.166, 7.961, 6.021], [6.527, 2.705, 12.777], [10.338, 8.617, 9.268], [5.14, 6.064, 13.506], [1.078, 0.036, 7.497], [4.611, 9.432, 7.604], [5.838, 8.989, 8.559], [5.655, 7.423, 8.947], [6.346, 3.565, 18.656], [4.143, 4.82, 16.797], [1.683, 4.387, 24.652], [5.777, 1.12, 17.734], [2.873, 5.293, 14.745], [4.122, 0.878, 24.702], [9.757, 1.052, 19.402], [4.468, 10.246, 15.508], [1.718, 2.64, 22.695], [5.677, 7.65, 21.068], [1.682, 0.886, 24.648], [6.935, 7.881, 24.653], [0.641, 7.85, 21.088], [5.56, 4.381, 23.179], [0.312, 4.383, 23.177], [8.228, 6.13, 24.277], [0.752, 2.64, 19.175], [7.22, 2.79, 20.491], [5.884, 9.509, 19.36], [1.956, 6.218, 20.563], [9.741, 8.073, 16.951], [4.125, 4.38, 24.703], [5.559, 0.879, 23.18], [9.373, 0.882, 24.704], [1.124, 8.64, 14.025], [1.72, 9.631, 22.694], [1.797, 7.341, 16.627], [9.376, 4.382, 24.702], [0.165, 6.045, 15.12], [8.327, 7.792, 20.593], [9.691, 2.634, 22.887], [3.007, 0.631, 20.603], [8.654, 3.179, 16.021], [8.226, 9.629, 24.278], [9.696, 9.635, 22.889], [4.443, 2.629, 22.889], [7.525, 9.593, 20.489], [3.081, 4.407, 20.801], [6.97, 6.132, 22.693], [9.694, 6.132, 22.883], [3.091, 8.102, 20.492], [4.581, 4.494, 19.338], [3.757, 2.598, 19.183], [10.003, 4.292, 19.327], [8.225, 2.631, 24.279], [4.445, 9.628, 22.886], [6.971, 9.626, 22.696], [6.934, 4.384, 24.649], [1.684, 7.88, 24.646], [4.593, 0.665, 19.354], [1.721, 6.128, 22.69], [7.298, 4.31, 17.026], [6.031, 6.169, 18.966], [4.445, 6.129, 22.886], [0.309, 0.885, 23.179], [5.777, 1.216, 20.86], [0.513, 0.822, 21.056], [5.792, 4.355, 21.031], [1.674, 9.525, 20.614], [2.153, 2.59, 20.597], [9.376, 7.88, 24.699], [0.638, 6.09, 18.953], [0.312, 7.881, 23.174], [5.563, 7.879, 23.179], [2.976, 6.129, 24.275], [2.975, 2.631, 24.278], [4.125, 7.879, 24.703], [7.185, 6.245, 20.647], [2.976, 9.628, 24.277], [6.968, 2.63, 22.696], [6.932, 0.88, 24.649], [4.69, 7.787, 19.209], [6.509, 5.82, 15.932], [8.789, 1.555, 15.199], [8.41, 4.576, 20.592], [4.681, 7.555, 16.916], [8.322, 1.033, 20.854], [1.736, 9.974, 16.268], [0.594, 4.464, 21.037], [1.196, 4.397, 17.061], [0.047, 9.796, 17.05], [3.538, 2.197, 16.393], [3.471, 7.718, 14.757], [6.046, 3.176, 15.8], [2.564, 3.805, 16.041], [4.741, 6.159, 15.49], [3.407, 9.0, 16.342], [8.335, 4.677, 12.839], [9.044, 5.299, 17.682], [1.692, 2.869, 14.612], [5.319, 1.512, 16.064], [10.082, 0.001, 14.858], [8.744, 9.907, 18.942], [9.681, 0.952, 17.075], [8.689, 2.719, 18.963], [0.197, 6.409, 17.057], [1.667, 6.848, 14.31], [7.15, 0.817, 15.259], [3.422, 6.14, 19.078], [3.637, 9.494, 18.212]]}, "structure_after_r2SCAN": {"cell_angstrom": [10.5, 10.5, 30.0], "elements": "O O O Si O Si Si Si O O O O O O Si O Si Si O O O O O O Si O Si O O Si Si Si O Si O O O Si Si O O O O O O O O Si O O O Si O Si O O O O O O Si O Si O Si O Si O Si O Si O O O O O O O Hf O O O O O O Hf Hf Hf O Hf O Hf O O Hf O O O O O O O O O O Hf O O Hf O O O O Hf O Hf Hf O O O O Hf O Hf O O Hf O O O Hf Hf O O Hf Hf Hf Hf O Hf Hf O O Hf O Nb O O O O O O Nb O O O Nb Nb Ta O O O Nb O O O O Nb Ta O O O", "tags": "1010001111111110011110001100010101011111001110111010111000000010011100001121121121221222111112221212112112221122111122222121122111112122222122211111111111111111111111111111", "positions_angstrom": [[5.274, 8.325, 11.994], [4.009, 0.845, 5.892], [1.534, 3.318, 12.044], [4.506, 9.771, 6.007], [3.148, 3.468, 6.359], [2.521, 4.906, 6.956], [4.71, 5.926, 9.193], [9.317, 2.947, 9.374], [5.203, 0.421, 12.289], [9.683, 6.003, 10.97], [9.144, 2.336, 13.216], [10.094, 9.964, 12.206], [3.045, 3.208, 9.979], [8.768, 7.632, 12.66], [5.248, 2.026, 12.164], [4.399, 2.02, 8.252], [7.486, 9.611, 6.198], [4.562, 3.1, 9.434], [1.05, 10.428, 18.525], [3.904, 2.499, 12.982], [7.483, 9.829, 11.988], [7.993, 0.663, 6.057], [10.472, 0.589, 6.441], [8.596, 8.468, 5.784], [5.938, 9.709, 11.531], [6.937, 6.376, 11.305], [9.773, 7.464, 6.34], [3.448, 8.718, 5.296], [9.188, 4.302, 8.469], [2.26, 2.407, 13.15], [3.411, 1.947, 6.954], [8.412, 6.184, 11.959], [0.634, 7.739, 5.45], [1.587, 3.618, 10.465], [2.069, 1.305, 7.613], [1.713, 0.88, 13.047], [1.474, 6.566, 12.393], [8.852, 9.025, 11.785], [0.758, 6.417, 10.94], [8.411, 3.009, 10.723], [2.666, 6.396, 6.248], [0.243, 10.16, 8.837], [9.014, 8.711, 10.193], [5.47, 4.467, 9.14], [1.433, 5.192, 10.169], [9.349, 5.873, 6.267], [5.823, 9.844, 9.923], [0.604, 10.266, 13.429], [0.95, 7.82, 10.136], [8.902, 1.745, 8.335], [5.347, 2.371, 10.612], [9.834, 4.478, 6.981], [4.372, 6.157, 10.782], [8.109, 3.216, 12.32], [0.385, 2.784, 9.77], [1.863, 9.152, 7.136], [10.144, 7.732, 7.917], [6.03, 9.548, 5.425], [9.42, 3.087, 6.175], [0.948, 4.583, 7.129], [9.185, 1.55, 6.735], [3.348, 5.159, 8.313], [5.451, 6.718, 11.913], [7.209, 9.273, 7.761], [2.166, 7.961, 6.021], [6.602, 2.717, 12.743], [10.336, 8.631, 9.255], [5.294, 6.133, 13.407], [1.078, 0.036, 7.497], [4.611, 9.432, 7.604], [5.838, 8.989, 8.559], [5.655, 7.423, 8.947], [6.524, 3.946, 18.435], [4.306, 5.126, 16.692], [1.886, 4.84, 24.393], [5.99, 1.524, 17.507], [3.038, 5.507, 14.612], [4.325, 1.33, 24.443], [9.965, 1.492, 19.152], [4.678, 10.573, 15.255], [1.921, 3.093, 22.436], [5.883, 8.088, 20.81], [1.885, 1.34, 24.39], [7.137, 8.334, 24.394], [0.84, 8.294, 20.825], [5.762, 4.834, 22.92], [0.514, 4.836, 22.918], [8.43, 6.583, 24.018], [0.961, 3.058, 18.948], [7.423, 3.235, 20.242], [6.086, 9.939, 19.111], [2.15, 6.662, 20.313], [9.941, 8.456, 16.721], [4.327, 4.832, 24.444], [5.762, 1.332, 22.921], [9.575, 1.335, 24.446], [1.31, 8.869, 13.793], [1.923, 10.084, 22.436], [1.979, 7.64, 16.318], [9.578, 4.834, 24.443], [0.315, 6.315, 14.928], [8.522, 8.239, 20.316], [9.894, 3.087, 22.628], [3.224, 1.053, 20.368], [8.819, 3.55, 15.756], [8.429, 10.082, 24.019], [9.899, 10.088, 22.63], [4.646, 3.082, 22.63], [7.731, 10.035, 20.224], [3.271, 4.834, 20.553], [7.172, 6.585, 22.434], [9.897, 6.585, 22.624], [3.294, 8.547, 20.234], [4.758, 4.916, 19.092], [3.942, 3.013, 18.942], [10.225, 4.71, 19.077], [8.428, 3.084, 24.02], [4.647, 10.081, 22.628], [7.173, 10.079, 22.437], [7.137, 4.836, 24.39], [1.887, 8.333, 24.387], [4.792, 1.086, 19.113], [1.923, 6.581, 22.431], [7.493, 4.644, 16.816], [6.228, 6.573, 18.725], [4.647, 6.582, 22.627], [0.511, 1.338, 22.92], [5.979, 1.649, 20.602], [0.723, 1.263, 20.804], [5.996, 4.796, 20.783], [1.885, 9.959, 20.375], [2.366, 3.005, 20.357], [9.579, 8.333, 24.44], [0.83, 6.518, 18.692], [0.514, 8.334, 22.915], [5.765, 8.332, 22.92], [3.178, 6.582, 24.016], [3.177, 3.084, 24.019], [4.327, 8.332, 24.444], [7.387, 6.682, 20.394], [3.178, 10.081, 24.018], [7.171, 3.083, 22.437], [7.134, 1.333, 24.39], [4.899, 8.205, 18.963], [6.696, 6.172, 15.773], [9.013, 1.867, 15.075], [8.611, 5.015, 20.317], [4.86, 7.885, 16.706], [8.534, 1.472, 20.586], [1.926, 10.265, 16.032], [0.786, 4.923, 20.779], [1.35, 4.731, 16.916], [0.241, 10.175, 16.847], [3.736, 2.499, 16.233], [3.703, 7.96, 14.538], [6.209, 3.532, 15.581], [2.708, 4.084, 15.917], [4.916, 6.42, 15.355], [3.616, 9.33, 16.083], [8.308, 4.777, 12.765], [9.221, 5.694, 17.427], [1.798, 3.055, 14.559], [5.516, 1.855, 15.834], [10.207, 0.19, 14.728], [8.964, 10.342, 18.653], [9.977, 1.403, 16.856], [8.892, 3.157, 18.687], [0.327, 6.772, 16.817], [1.869, 7.104, 14.17], [7.384, 1.137, 15.165], [3.612, 6.577, 18.849], [3.853, 9.879, 17.931]]}, "run_times": ["melt and quench of 2 cells with the learned potential PET-MAD, 64 runs (172 atoms): 2,526 to 6,703 s each on 4 vCPUs (AMD EPYC, Intel Xeon).", "r²SCAN relaxation, 128 runs (172 atoms): 105 to 1,336 s each on 16 vCPUs (AMD EPYC, Intel Xeon).", "HSE06 single point, 4 runs (172 atoms): 536 to 884 s each on 16 vCPUs (AMD EPYC)."]}